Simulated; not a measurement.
{"formula": "Zn2TeS", "space_group": "Cm", "property": "surface energy and band edges", "of": {"face": "(2 0 -1)", "terminations": ["Te, with Zn at 0.56 Å beneath it as cut", "Zn, with Te at 0.31 Å beneath it as cut"]}, "method": {"name": "r²SCAN on a slab", "program": "dft"}, "notes": ["The cut breaks 5.6 Zn–Te (2.62 to 2.64 Å) and 2.8 Zn–S (2.37 Å) bonds per nm², for the two new faces together.", "The slab's two sides differ, so its energy and stress are their means, and any pair of numbers is in the order of the terminations.", "The slab is bare and stoichiometric. A learned potential (PET-OMat) chose its cut.", "The values leave out spin–orbit coupling.", "The remaining notes are on the crystal's structure and ground state.", "The gap in r²SCAN is typically 20 to 30% too narrow, by our tests."], "caution": "Some of these results are doubtful; see the notes after them.", "values": {"mean_surface_energy_J_per_m2": null, "ionisation_energy_eV": null, "electron_affinity_eV": null}, "structure": {"cell": {"a": 13.464, "b": 4.078, "c": 7.037, "beta": 100.39}, "sites": [["Zn", "2a", 0, 0, 0], ["Zn", "2a", 0.2278, 0, 0.748], ["Zn", "2a", 0.4718, 0, 0.4433], ["Zn", "2a", 0.7437, 0, 0.2031], ["Te", "2a", 0.4256, 0, 0.7915], ["Te", "2a", 0.6692, 0, 0.5256], ["S", "2a", 0.1784, 0, 0.0482], ["S", "2a", 0.921, 0, 0.275]], "relaxed_in": "r²SCAN", "starting_structure": "a calculated one from the Alexandria database", "slab": {"atoms": 32, "thickness_A": 21.1, "surface_cell": {"a": 4.08, "b": 9.05, "gamma": 77.0}}}, "ground_state": {"method": "r²SCAN", "program": "dft", "energy_above_hull_meV_per_atom": 50, "magnetic_order": "none"}, "notes_on_the_results": {"notes": ["As cut, the slab seems to have an electric field inside, from a polar cut or from charge that passes between its sides, and it wasn't relaxed. Another termination of this face needn't have one. Such a field tilts a slab's levels, and makes its energy depend on its thickness. So its figures are unreliable, and none is given as a value."], "on_the_method": {"known_error": "None applies, since it gives no value."}}, "run_times": {"this_property": ["The learned potential PET-OMat, first guess at the structure, which DFT may not use (8 atoms): 9 s on 4 vCPUs (AMD EPYC).", "The learned potential PET-OMat, screening and relaxations of candidate slabs, 4 runs (at most 128 atoms): from 57 s (1 face) to 4.4 min (15 faces) on 16 vCPUs (AMD EPYC), summing to 8.4 min.", "r²SCAN relaxation in a fixed cell (40 atoms, 6 k-points, cell with vacuum, 4 steps): 3.2 min on 4 vCPUs (Intel Xeon Platinum 8259CL).", "r²SCAN relaxation in a fixed cell (48 atoms, 6 k-points, cell with vacuum, 5 steps): 46 s on 16 vCPUs (AMD EPYC).", "r²SCAN single point, 3 runs: from 7 s (8 atoms, 72 k-points) to 53 s (40 atoms, 6 k-points, cell with vacuum) on 4 vCPUs (Intel Xeon), summing to 91 s.", "r²SCAN single point (48 atoms, 6 k-points, cell with vacuum): 24 s on 16 vCPUs (AMD EPYC).", "r²SCAN relaxation in a fixed cell, 2 runs (6 k-points, cell with vacuum, 5 steps): 72 s (64 atoms) and 1.9 min (72 atoms) on 16 vCPUs (Intel Xeon).", "r²SCAN single point, 13 runs: from 19 s (64 atoms, 6 k-points, cell with vacuum) to 7.0 min (48 atoms, 56 k-points, cell with vacuum) on 16 vCPUs, summing to 22 min.", "r²SCAN single point, 4 runs: from 18 s (8 atoms, 75 k-points) to 45 s (48 atoms, 2 k-points, cell with vacuum) on 4 vCPUs (Intel Xeon), summing to 2.1 min.", "r²SCAN single point with band energies, 2 runs (6 k-points, bands at 17 k-points, cell with vacuum): 64 s (64 atoms) and 2.8 min (72 atoms) on 16 vCPUs.", "r²SCAN single point with band energies, 2 runs (8 atoms, bands at 1 k-point): 9 s (36 k-points) and 11 s (64 k-points) on 4 vCPUs (Intel Xeon).", "HSE06 single point with band energies (8 atoms, 64 k-points, bands at 1 k-point): 23 s on 16 vCPUs (Intel Xeon).", "HSE06 single point, 2 runs (2 k-points, cell with vacuum): 89 s (40 atoms) and 93 s (48 atoms) on 16 vCPUs (Intel Xeon).", "Together these used 12 vCPU-hours.", "These runs were for 6 cuts of its faces together."]}}